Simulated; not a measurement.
{"formula": "CsTlTcCl6", "space_group": "P-31c", "property": "Bader charges", "method": {"name": "r²SCAN+rVV10, with Bader's analysis of the density", "program": "our DFT code", "known_error": "In our tests on over 100 crystals, our DFT code's and VASP's mean charges of an element differed by 0.01 e in the median, and by about 0.3 e at most, in perchlorates, where our DFT code's match a calculation with all the electrons."}, "notes": ["A Bader charge is not an oxidation state: in a salt it's usually smaller, and in an alloy it also counts how the atoms share the space.", "Our own script averages the atoms' charges, and gives any maximum of the density on a bond between two like atoms of a non-metal or metalloid to those atoms.", "The values leave out spin–orbit coupling.", "The remaining notes are on the crystal's structure and ground state.", "Without a U, the gap in r²SCAN+rVV10 of a compound with moments on an open d shell can be several times too narrow.", "r²SCAN+rVV10 can choose the wrong magnetic order, or give one to a crystal that really has none."], "structure": {"cell": {"a": 7.722, "c": 11.583}, "sites": [["Cs", "2b", 0, 0, 0], ["Tl", "2c", "1/3", "2/3", 0.25], ["Tc", "2d", "2/3", "1/3", 0.25], ["Cl", "12i", 0.0794, 0.4214, 0.6323]], "relaxed_in": "r²SCAN+rVV10", "starting_structure": "a calculated one from the Alexandria database"}, "values": {"mean_charges_e": {"Cs": 0.89, "Tl": 0.79, "Tc": 1.74, "Cl": -0.57}, "mean_basin_volumes_Å3": {"Cs": 38.2, "Tl": 35.0, "Tc": 12.4, "Cl": 32.7}}, "ground_state": {"method": "r²SCAN+rVV10", "program": "our DFT code", "energy_above_hull_meV_per_atom": 118, "magnetic_order": "antiferromagnetic"}, "notes_on_the_results": {"notes": ["The basins leave out 6% of the cell, where the density is under 0.001 electrons per bohr³."]}, "run_times": {"this_property": ["Our DFT code, r²SCAN+rVV10 single point with Bader charges (36 atoms, 48 k-points, spin-polarised): 2.8 min on 16 vCPUs (Intel Xeon)."]}}